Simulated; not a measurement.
{"formula": "MgTiCoNi", "space_group": "F-43m", "property": "plasma frequency and Fermi velocity", "method": {"name": "r²SCAN", "program": "The DFT code and BoltzTraP2 26.3.1", "known_error": "In our tests on 28 metals, its plasma frequencies missed the measured ones by 13% in the median and were mostly too high, most of all in the magnets Fe and FeSn, at 1.7 and 2.6 times the measured."}, "notes": ["BoltzTraP2 interpolated the bands from 189 irreducible k-points. The sums over the Fermi surface are at 300 K, without spin–orbit coupling. The plasma frequency is Drude's, unscreened. All electrons are taken to have one mean free path λ, which isn't calculated. Correlations that make electrons heavier are left out.", "These are the figures of the magnetic order that is given, and can change much with that order.", "The remaining notes are on the crystal's structure and ground state.", "r²SCAN puts the magnetic metals Cr, Fe and Co too low in energy beside many of their compounds, so one that has been made can seem unstable, most of all where that element is among its competing phases.", "r²SCAN can give a metal moments that are too large, or that the real one lacks, and can choose the wrong order."], "values": {"plasma_frequency_eV": 3.83, "rms_fermi_velocity_1e5_m_per_s": 4.22, "resistivity_times_mean_free_path_1e-16_ohm_m2": 14.8}, "structure": {"cell": {"a": 5.979}, "sites": [["Mg", "4a", 0, 0, 0], ["Ti", "4b", 0.5, 0.5, 0.5], ["Co", "4c", 0.25, 0.25, 0.25], ["Ni", "4d", 0.75, 0.75, 0.75]], "relaxed_in": "r²SCAN", "starting_structure": "a calculated one from the Alexandria database"}, "ground_state": {"method": "r²SCAN", "program": "dft", "energy_above_hull_meV_per_atom": 78, "magnetic_order": "antiferromagnetic"}, "notes_on_the_results": {"notes": ["On their own k-mesh, these sums have 0.42 states per eV and atom at the Fermi level."]}, "run_times": {"this_property": ["r²SCAN single point with band energies, 3 runs (8 atoms, 2,048 k-points, spin-polarised): from 23 s (bands at 75 k-points) to 36 s (bands at 320 k-points) on 16 vCPUs, summing to 83 s.", "BoltzTraP2, band interpolation and Boltzmann transport, 2 runs (8 atoms, 14 bands): 5 s (75 irreducible k-points) and 5 s (189 irreducible k-points) on 4 vCPUs (AMD EPYC).", "Together these used 23 vCPU-minutes."]}}